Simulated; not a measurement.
{"formula": "NbSb3(PO4)6", "space_group": "R3", "property": "band gap", "method": {"name": "HSE06, without phonons or spin–orbit coupling, but for the values that name the coupling", "program": "dft", "known_error": "In our tests on 25 oxides of early transition metals to which it gave 2 to 4 eV, HSE06 missed the measured gap, mostly an edge of absorption, by 0.4 eV on average, and was usually too wide."}, "notes": ["The change that spin–orbit coupling makes to the gap is from HSE06 made self-consistent with it.", "Coordinates of k are in the reciprocal axes of the conventional cell."], "caution": "The crystal's structure or ground state is in some doubt; see the notes after the results.", "values": {"band_gap_eV": 2.62, "gap_type": "indirect", "valence_top_at": "zone-boundary point k = (0.5, 0, 0.5)", "conduction_bottom_at": "Γ", "least_direct_gap_eV": 2.68, "least_direct_gap_at": "Γ", "band_gap_with_spin_orbit_eV": 2.62, "least_direct_gap_with_spin_orbit_eV": 2.68}, "structure": {"cell": {"a": 8.567, "c": 22.251}, "sites": [["Nb", "3a", 0, 0, -0.0034], ["Sb", "3a", 0, 0, 0.2117], ["Sb", "3a", 0, 0, 0.4958], ["Sb", "3a", 0, 0, 0.7151], ["P", "9b", -0.0296, 0.2532, 0.1082], ["P", "9b", 0.0528, 0.6769, 0.2747], ["O", "9b", -0.0568, 0.145, 0.0501], ["O", "9b", 0.0824, 0.8686, 0.2633], ["O", "9b", 0.0029, 0.1783, 0.7707], ["O", "9b", 0.0657, 0.8452, 0.5583], ["O", "9b", 0.2131, 0.4462, 0.8292], ["O", "9b", 0.1583, 0.7006, 0.3339], ["O", "9b", 0.1204, 0.6361, 0.6188], ["O", "9b", 0.1628, 0.3944, 0.1154]], "relaxed_in": "r²SCAN", "starting_structure": "a calculated one from the Materials Project"}, "ground_state": {"method": "r²SCAN", "program": "dft", "energy_above_hull_meV_per_atom": 2, "band_gap_eV": 1.8, "band_gap_with_spin_orbit_eV": 1.8, "magnetic_order": "none"}, "notes_on_the_results": {"notes": ["The remaining notes are on the crystal's structure and ground state.", "The crystal's relaxation moved far from the starting structure."]}, "run_times": {"this_property": ["HSE06 single point with band energies (34 atoms, 25 k-points, bands at 4 k-points): 83 s on 16 vCPUs (AMD EPYC).", "HSE06 single point (34 atoms, 2×2×2 k-mesh): 13 s on 16 vCPUs (AMD EPYC).", "HSE06+SOC single point (34 atoms, 2×2×2 k-mesh): 84 s on 16 vCPUs (AMD EPYC).", "Together these used 48 vCPU-minutes."]}}